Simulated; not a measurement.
{"material": "ScGa on AlGaN₂(0001)", "family": "contacts to nitride semiconductors", "design": {"semiconductor": "AlGaN2", "face": "(0001)", "contact": "ScGa"}, "name": "ScGa on AlGaN₂(0001)", "semiconductor": "AlGaN2", "semiconductor_face": "(0001)", "contact": "ScGa", "contact_structure": "relaxed from COD 2310243", "contact_space_group": "Cmcm", "spin": "none, so any magnetic order is left out", "terminating_element": null, "segregated_element": null, "method": "Periodic cells of alternating semiconductor and contact, each with two interfaces and its own orientation of the contact, which takes the strain. The learned potential PET-MAD chose each cell's endings and arrangement. Our DFT code then relaxed all but the semiconductor's middle in r²SCAN (PAW, 480 eV). A barrier joins r²SCAN's Fermi level to the bulk's HSE06 band edges through the electrostatic potential in that middle, with spin–orbit coupling in the valence edge. It is the named face's, and the interface energy is the mean of that face's and the opposite one's. The interface energy is against the bulk semiconductor and the strained contact, whose strain energy is the learned potential's, at the chemical potentials given, which are in the middle of any range that is left free, and against the pure element for any added atoms. That with no reservoir has each cell at the potentials that favour it least, of those that the two crystals allow with the difference between the two mixed elements held as given. A relaxation has settled once its forces are under 0.12 eV/Å and the next step promises under 0.03 eV, or once they are under 0.35 eV/Å and two steps have gained under 0.03 eV.", "check_against_measurements": {"summary": "This method failed its comparison with measurements on such contacts. Against published electron barriers of 13 contacts on GaN and AlN, it was 1.16 eV off (root mean square), though studies of n-type and p-type layers differ by more than that among themselves. Within one study, the difference between two contacts was 1.00 eV off, which is worse than the 0.42 eV of predicting none. AlGaN₂, BN, most compounds and interface energies are unchecked. That comparison came before the search was made to favour stoichiometric faces, and a rerun of most of its cases was still worse than predicting none. The calculated gaps of GaN and AlN are 3.15 and 5.61 eV, against a measured 3.43 (Liu et al., MRS Proceedings) and 6.02 (Physical Review B 82, 075208, 2010). So these values are this method's, and aren't known to be a real contact's.", "properties": {}}, "notes": ["across this face the ordered alloy is a stack of pure planes, and each face is tried with only three of its four endings, so which parent compound's layer the contact meets, and a surplus of up to a plane, needn't be a preference", "on this polar face the barrier is rough, as the potential's slope in the semiconductor's middle is followed in a straight line to the face", "every interface is clean and at 0 K; the search lets the outer 3 to 4 Å of each crystal mix, which for a reactive metal can take up most or all of the contact, as that may be only 11 Å thick", "the search is short and can miss the lowest arrangement, and the barriers have no image lowering or band bending", "the k-mesh is shifted to leave out the zone's centre, so states at a band's very edge aren't sampled; a negative barrier means that the Fermi level lies in the band, and its size is rough", "VASP supplied the band edges' small steps from the k-mesh to the true extrema, and the spin–orbit shift", "the two mixed elements' chemical potentials differ as the energies of formation of AlN and GaN do, or as nearly as the contact allows", "in choosing the cells, any more or less N than a stoichiometric face has was priced at whichever end of the semiconductor's range of chemical potentials favours it least", "AlGaN₂ is an ordered crystal, which stands for the alloy with equal parts", "the search could add or remove outer atoms, so the element that meets the contact needn't be the one that usually ends this face"], "caution": "Some of these results are doubtful; see the notes after them.", "electron_barrier_eV": 0.89, "hole_barrier_eV": 3.29, "hse06_band_gap_eV": 4.18, "interface_energy_J_per_m2": -0.13, "interface_energy_with_no_reservoir_J_per_m2": 0.81, "values_are": "means over the cells", "cells_without_a_result": 0, "barrier_standard_error_eV": 0.34, "barrier_standard_error_is": "from these cells' scatter", "chemical_potentials_against_the_elements_eV": {"Al": -2.6, "Ga": -0.65, "N": -0.65, "Sc": -0.76}, "cells": [{"contact_face": "(111)", "contact_strains_percent": [2.5, -0.9], "area_angstrom2": 60.0, "formula": "Al28Ga54N70Sc21", "electron_barrier_eV": 1.22, "hole_barrier_eV": 2.96, "interface_energy_J_per_m2": -0.06, "rough_electron_barrier_at_the_opposite_face_eV": 1.19, "k_mesh": [6, 2, 1], "largest_force_eV_per_angstrom": 0.056, "relaxation_settled": true, "thickest_mixed_layer_angstrom": 1.1, "contact_atoms": 40, "contact_atoms_over_3.6_angstrom_from_the_semiconductors": 19, "structure_from_the_learned_potential": {"lattice_angstrom": [[0.0, 5.448, 0.0], [-11.009, -2.724, 0.0], [4.96, 1.814, 37.32]], "species": ["Sc", "Sc", "Ga", "Ga", "Ga", "N", "N", "Ga", "Ga", "Sc", "Sc", "Sc", "Sc", "N", "N", "N", "N", "N", "N", "N", "Ga", "Ga", "Ga", "Ga", "Ga", "Ga", "Ga", "N", "N", "N", "N", "N", "N", "N", "Al", "Al", "Al", "Al", "Al", "Al", "Al", "N", "N", "N", "N", "N", "N", "N", "Ga", "Ga", "Ga", "Ga", "Ga", "Ga", "Ga", "N", "N", "N", "N", "N", "N", "N", "Al", "Al", "Al", "Al", "Al", "Al", "Al", "N", "N", "N", "N", "N", "N", "N", "Ga", "Ga", "Ga", "Ga", "Ga", "Ga", "Ga", "N", "N", "N", "N", "N", "N", "N", "Al", "Al", "Al", "Al", "Al", "Al", "Al", "N", "N", "N", "N", "N", "N", "N", "Ga", "Ga", "Ga", "Ga", "Ga", "Ga", "Ga", "Al", "Al", "N", "N", "N", "N", "N", "N", "N", "Al", "Al", "Al", "Al", "Al", "Ga", "N", "N", "Ga", "N", "N", "Ga", "N", "N", "Ga", "Ga", "N", "Ga", "Ga", "Sc", "N", "N", "N", "Sc", "Ga", "N", "Ga", "Sc", "Sc", "Sc", "N", "Ga", "Ga", "Sc", "Ga", "Ga", "Sc", "Sc", "Sc", "Ga", "Ga", "Ga", "Ga", "Sc", "Sc", "Sc", "Sc", "Ga", "Ga", "Ga", "Ga", "Sc", "Sc"], "cartesian_positions_angstrom": [[-8.656, 3.192, -15.293], [-3.317, 1.808, -14.984], [-0.378, 1.699, -14.911], [-5.987, 3.208, -14.536], [-8.073, 0.178, -13.599], [-1.422, 4.44, -13.091], [-3.313, 1.692, -13.001], [-9.927, -1.472, -13.024], [-7.891, 2.53, -12.555], [-3.066, 3.563, -12.202], [-5.147, 1.199, -12.252], [-1.604, 0.822, -12.18], [-10.736, 0.996, -12.112], [-3.12, -0.089, -10.636], [-1.586, 2.667, -10.657], [-4.697, 2.69, -10.638], [-6.216, 0.104, -10.614], [-0.048, 5.395, -10.549], [-7.842, 2.785, -10.573], [-9.512, 0.095, -10.465], [-7.85, -0.786, -10.01], [-4.764, -0.925, -9.884], [-3.17, 1.735, -9.829], [-10.982, -0.948, -9.822], [-6.31, 1.873, -9.804], [-1.577, 4.463, -9.768], [-9.402, 1.894, -9.786], [-7.854, -0.886, -7.979], [-4.716, -0.92, -7.939], [-3.145, 1.79, -7.914], [-0.015, 1.802, -7.89], [-1.58, 4.508, -7.869], [-6.29, 1.838, -7.891], [-9.427, 1.851, -7.868], [-9.42, 0.004, -7.34], [-6.3, 0.0, -7.337], [-7.858, 2.771, -7.307], [-4.716, 2.725, -7.306], [-3.16, -0.023, -7.299], [-1.574, 2.695, -7.282], [-0.001, 5.444, -7.281], [-9.434, 0.001, -5.453], [-6.291, 0.003, -5.452], [-7.86, 2.737, -5.433], [-3.152, -0.004, -5.433], [-4.714, 2.725, -5.437], [-0.006, -0.002, -5.418], [-1.577, 2.716, -5.421], [-11.001, -0.906, -4.749], [-7.863, -0.898, -4.752], [-9.431, 1.816, -4.755], [-4.727, -0.907, -4.75], [-6.292, 1.818, -4.756], [-1.577, 4.537, -4.744], [-3.15, 1.812, -4.744], [-11.009, -0.908, -2.798], [-7.864, -0.908, -2.798], [-9.436, 1.816, -2.798], [-4.718, -0.908, -2.798], [-6.291, 1.816, -2.798], [-1.573, 4.54, -2.798], [-3.145, 1.816, -2.798], [-9.436, 0.0, -2.226], [-6.291, 0.0, -2.226], [-7.864, 2.724, -2.226], [-3.145, 0.0, -2.226], [-4.718, 2.724, -2.226], [0.0, 0.0, -2.226], [-1.573, 2.724, -2.226], [-9.436, 0.0, -0.334], [-6.291, 0.0, -0.334], [-7.864, 2.724, -0.334], [-3.145, 0.0, -0.334], [-4.718, 2.724, -0.334], [0.0, 0.0, -0.334], [-1.573, 2.724, -0.334], [-11.009, -0.908, 0.334], [-7.864, -0.908, 0.334], [-9.436, 1.816, 0.334], [-4.718, -0.908, 0.334], [-6.291, 1.816, 0.334], [-1.573, 4.54, 0.334], [-3.145, 1.816, 0.334], [-11.009, -0.908, 2.3], [-7.864, -0.908, 2.3], [-9.436, 1.816, 2.3], [-4.718, -0.908, 2.3], [-6.291, 1.816, 2.3], [-1.573, 4.54, 2.3], [-3.145, 1.816, 2.3], [-9.436, 0.0, 2.872], [-6.291, 0.0, 2.872], [-7.864, 2.724, 2.872], [-3.145, 0.0, 2.872], [-4.718, 2.724, 2.872], [0.0, 0.0, 2.872], [-1.573, 2.724, 2.872], [-9.428, -0.002, 4.771], [-6.288, 0.002, 4.776], [-7.85, 2.728, 4.773], [-3.151, -0.006, 4.792], [-4.727, 2.726, 4.779], [-0.008, -0.003, 4.77], [-1.579, 2.73, 4.776], [-11.008, -0.906, 5.388], [-7.851, -0.908, 5.428], [-9.427, 1.825, 5.389], [-4.734, -0.913, 5.44], [-6.29, 1.808, 5.444], [-1.573, 4.54, 5.422], [-3.156, 1.821, 5.409], [-6.302, -0.002, 8.031], [-3.178, 0.018, 7.915], [-9.426, 1.837, 7.346], [-0.001, 1.817, 7.355], [-6.287, 1.799, 7.436], [-3.151, 1.819, 7.383], [-7.856, -0.904, 7.416], [-1.565, 4.537, 7.464], [-4.739, -0.918, 7.439], [-9.446, 0.03, 7.877], [-10.958, -2.699, 7.908], [-7.865, 2.718, 7.954], [-1.569, 2.678, 7.917], [-4.717, 2.704, 7.993], [-8.029, -0.903, 10.446], [-9.503, 0.08, 9.732], [-10.971, -2.689, 9.855], [-1.548, 4.539, 10.059], [-7.901, 2.713, 9.848], [-1.558, 2.686, 9.867], [-4.639, -0.944, 10.516], [-4.683, 2.676, 9.9], [-6.299, -0.004, 10.021], [-10.963, -0.89, 10.537], [-9.437, 1.813, 10.6], [-3.14, 0.025, 9.83], [-3.1, 1.793, 10.621], [-6.323, 1.885, 10.61], [-6.52, -0.988, 12.707], [-9.537, 1.542, 12.524], [-6.423, 2.329, 12.532], [-2.835, 1.626, 12.536], [-3.101, -0.146, 13.591], [-9.46, -0.462, 12.665], [-4.497, -1.045, 12.447], [-1.2, 2.262, 13.442], [-4.503, 2.524, 13.355], [-10.778, -2.927, 13.846], [-7.853, 1.626, 13.816], [-1.462, 4.086, 13.999], [-8.435, -1.303, 14.805], [-5.553, 0.415, 15.004], [-1.596, 3.777, 16.083], [-9.929, 0.023, 16.302], [-4.451, 3.898, 16.119], [-7.173, -0.272, 16.985], [-3.763, 1.203, 16.862], [-9.286, 2.624, 17.039], [-6.385, 2.388, 16.978], [-0.879, 1.041, 16.62], [-7.335, -1.606, 19.293], [-1.786, 2.45, 18.668], [-9.967, -0.393, 19.187], [-4.446, 3.722, 18.962], [-6.536, 1.116, 19.756], [-1.065, -0.311, 19.604], [-9.226, 2.278, 19.853], [-3.638, 0.952, 19.638], [-10.153, -1.752, 21.802], [-4.569, 2.37, 21.572], [-1.596, 2.333, 21.448], [-7.216, -1.883, 22.226]]}, "structure_relaxed_in_r2scan": {"lattice_angstrom": [[0.0, 5.448, 0.0], [-11.009, -2.724, 0.0], [4.8, 1.772, 37.343]], "species": ["Sc", "Sc", "Ga", "Ga", "Ga", "N", "N", "Ga", "Ga", "Sc", "Sc", "Sc", "Sc", "N", "N", "N", "N", "N", "N", "N", "Ga", "Ga", "Ga", "Ga", "Ga", "Ga", "Ga", "N", "N", "N", "N", "N", "N", "N", "Al", "Al", "Al", "Al", "Al", "Al", "Al", "N", "N", "N", "N", "N", "N", "N", "Ga", "Ga", "Ga", "Ga", "Ga", "Ga", "Ga", "N", "N", "N", "N", "N", "N", "N", "Al", "Al", "Al", "Al", "Al", "Al", "Al", "N", "N", "N", "N", "N", "N", "N", "Ga", "Ga", "Ga", "Ga", "Ga", "Ga", "Ga", "N", "N", "N", "N", "N", "N", "N", "Al", "Al", "Al", "Al", "Al", "Al", "Al", "N", "N", "N", "N", "N", "N", "N", "Ga", "Ga", "Ga", "Ga", "Ga", "Ga", "Ga", "Al", "Al", "N", "N", "N", "N", "N", "N", "N", "Al", "Al", "Al", "Al", "Al", "Ga", "N", "N", "Ga", "N", "N", "Ga", "N", "N", "Ga", "Ga", "N", "Ga", "Ga", "Sc", "N", "N", "N", "Sc", "Ga", "N", "Ga", "Sc", "Sc", "Sc", "N", "Ga", "Ga", "Sc", "Ga", "Ga", "Sc", "Sc", "Sc", "Ga", "Ga", "Ga", "Ga", "Sc", "Sc", "Sc", "Sc", "Ga", "Ga", "Ga", "Ga", "Sc", "Sc"], "cartesian_positions_angstrom": [[-8.601, 3.228, -15.273], [-3.272, 1.812, -14.968], [-0.353, 1.722, -14.924], [-5.894, 3.177, -14.52], [-7.963, 0.143, -13.562], [-1.395, 4.41, -13.084], [-3.292, 1.686, -12.966], [-9.891, -1.449, -12.99], [-7.846, 2.555, -12.533], [-3.07, 3.578, -12.215], [-5.205, 1.219, -12.369], [-1.565, 0.841, -12.207], [-10.61, 1.099, -12.213], [-3.1, -0.105, -10.6], [-1.602, 2.647, -10.606], [-4.693, 2.696, -10.614], [-6.212, 0.109, -10.59], [-0.046, 5.393, -10.504], [-7.854, 2.795, -10.526], [-9.512, 0.107, -10.448], [-7.85, -0.775, -10.028], [-4.76, -0.924, -9.895], [-3.178, 1.724, -9.851], [-10.984, -0.936, -9.842], [-6.302, 1.88, -9.822], [-1.564, 4.446, -9.78], [-9.406, 1.899, -9.775], [-7.857, -0.881, -7.956], [-4.719, -0.92, -7.916], [-3.152, 1.786, -7.898], [-0.015, 1.803, -7.877], [-1.581, 4.506, -7.849], [-6.291, 1.839, -7.88], [-9.429, 1.852, -7.842], [-9.425, 0.005, -7.35], [-6.3, 0.004, -7.348], [-7.856, 2.773, -7.317], [-4.717, 2.724, -7.316], [-3.16, -0.025, -7.308], [-1.578, 2.692, -7.294], [-0.006, 5.446, -7.29], [-9.436, 0.0, -5.439], [-6.291, 0.004, -5.441], [-7.859, 2.737, -5.421], [-3.151, -0.006, -5.42], [-4.714, 2.724, -5.425], [-0.007, -0.003, -5.406], [-1.578, 2.713, -5.41], [-11.002, -0.908, -4.758], [-7.863, -0.898, -4.762], [-9.431, 1.816, -4.766], [-4.727, -0.908, -4.76], [-6.292, 1.817, -4.766], [-1.578, 4.534, -4.755], [-3.15, 1.809, -4.753], [-11.009, -0.908, -2.798], [-7.864, -0.908, -2.798], [-9.436, 1.816, -2.798], [-4.718, -0.908, -2.798], [-6.291, 1.816, -2.798], [-1.573, 4.54, -2.798], [-3.145, 1.816, -2.798], [-9.436, 0.0, -2.226], [-6.291, 0.0, -2.226], [-7.864, 2.724, -2.226], [-3.145, 0.0, -2.226], [-4.718, 2.724, -2.226], [0.0, 0.0, -2.226], [-1.573, 2.724, -2.226], [-9.436, 0.0, -0.334], [-6.291, 0.0, -0.334], [-7.864, 2.724, -0.334], [-3.145, 0.0, -0.334], [-4.718, 2.724, -0.334], [0.0, 0.0, -0.334], [-1.573, 2.724, -0.334], [-11.009, -0.908, 0.334], [-7.864, -0.908, 0.334], [-9.436, 1.816, 0.334], [-4.718, -0.908, 0.334], [-6.291, 1.816, 0.334], [-1.573, 4.54, 0.334], [-3.145, 1.816, 0.334], [-11.009, -0.908, 2.3], [-7.864, -0.908, 2.3], [-9.436, 1.816, 2.3], [-4.718, -0.908, 2.3], [-6.291, 1.816, 2.3], [-1.573, 4.54, 2.3], [-3.145, 1.816, 2.3], [-9.436, 0.0, 2.872], [-6.291, 0.0, 2.872], [-7.864, 2.724, 2.872], [-3.145, 0.0, 2.872], [-4.718, 2.724, 2.872], [0.0, 0.0, 2.872], [-1.573, 2.724, 2.872], [-9.426, 0.002, 4.762], [-6.285, 0.007, 4.764], [-7.849, 2.731, 4.76], [-3.147, -0.003, 4.778], [-4.722, 2.727, 4.769], [-0.003, -0.0, 4.759], [-1.574, 2.73, 4.766], [-11.003, -0.905, 5.406], [-7.847, -0.906, 5.438], [-9.424, 1.828, 5.406], [-4.73, -0.91, 5.446], [-6.289, 1.814, 5.451], [-1.568, 4.543, 5.433], [-3.151, 1.822, 5.423], [-6.298, 0.011, 8.045], [-3.17, 0.011, 7.932], [-9.421, 1.844, 7.347], [0.01, 1.821, 7.357], [-6.288, 1.812, 7.416], [-3.146, 1.822, 7.384], [-7.846, -0.9, 7.397], [-1.559, 4.54, 7.428], [-4.734, -0.913, 7.417], [-9.425, 0.032, 7.912], [-10.958, -2.7, 7.941], [-7.861, 2.732, 7.992], [-1.558, 2.69, 7.942], [-4.721, 2.713, 8.01], [-7.975, -0.881, 10.562], [-9.452, 0.079, 9.745], [-10.973, -2.692, 9.866], [-1.548, 4.542, 10.14], [-7.892, 2.733, 9.871], [-1.546, 2.694, 9.867], [-4.671, -0.935, 10.558], [-4.696, 2.687, 9.899], [-6.28, 0.024, 9.976], [-10.934, -0.877, 10.576], [-9.424, 1.812, 10.631], [-3.144, 0.004, 9.827], [-3.109, 1.793, 10.599], [-6.329, 1.881, 10.653], [-6.536, -1.07, 12.916], [-9.574, 1.524, 12.544], [-6.454, 2.261, 12.582], [-2.879, 1.568, 12.475], [-3.1, -0.198, 13.593], [-9.574, -0.472, 12.66], [-4.53, -1.078, 12.46], [-1.297, 2.123, 13.561], [-4.492, 2.468, 13.354], [-10.835, -2.956, 13.91], [-7.914, 1.559, 13.857], [-1.483, 3.994, 14.054], [-8.644, -1.368, 14.799], [-5.449, 0.455, 15.06], [-1.635, 3.714, 16.131], [-9.946, -0.034, 16.409], [-4.474, 3.853, 16.117], [-7.156, -0.379, 16.89], [-3.714, 1.205, 16.945], [-9.258, 2.559, 17.094], [-6.38, 2.297, 17.035], [-0.823, 0.954, 16.993], [-7.338, -1.627, 19.288], [-1.839, 2.486, 18.773], [-9.998, -0.431, 19.234], [-4.465, 3.71, 18.979], [-6.594, 1.081, 19.713], [-1.104, -0.306, 19.754], [-9.24, 2.266, 19.937], [-3.696, 0.966, 19.728], [-10.263, -1.768, 21.802], [-4.685, 2.375, 21.624], [-1.669, 2.332, 21.528], [-7.385, -1.892, 22.235]]}}, {"contact_face": "(010)", "contact_strains_percent": [2.8, -6.9], "area_angstrom2": 60.0, "formula": "Al28Ga53N71Sc24", "electron_barrier_eV": 0.24, "hole_barrier_eV": 3.94, "interface_energy_J_per_m2": -0.4, "rough_electron_barrier_at_the_opposite_face_eV": 1.28, "k_mesh": [4, 4, 1], "largest_force_eV_per_angstrom": 0.047, "relaxation_settled": true, "thickest_mixed_layer_angstrom": 3.2, "contact_atoms": 43, "contact_atoms_over_3.6_angstrom_from_the_semiconductors": 23, "structure_from_the_learned_potential": {"lattice_angstrom": [[-1.573, 8.172, 0.0], [-6.291, -5.448, 0.0], [-3.184, 1.458, 38.404]], "species": ["Ga", "Ga", "Ga", "Sc", "Ga", "Sc", "Sc", "Sc", "N", "Sc", "Sc", "Sc", "N", "N", "N", "N", "N", "N", "N", "Sc", "Ga", "Ga", "Ga", "Ga", "Ga", "Ga", "N", "N", "N", "N", "N", "N", "N", "Al", "Al", "Al", "Al", "Al", "Al", "Al", "N", "N", "N", "N", "N", "N", "N", "Ga", "Ga", "Ga", "Ga", "Ga", "Ga", "Ga", "N", "N", "N", "N", "N", "N", "N", "Al", "Al", "Al", "Al", "Al", "Al", "Al", "N", "N", "N", "N", "N", "N", "N", "Ga", "Ga", "Ga", "Ga", "Ga", "Ga", "Ga", "N", "N", "N", "N", "N", "N", "N", "Al", "Al", "Al", "Al", "Al", "Al", "Al", "N", "N", "N", "N", "N", "N", "N", "Ga", "Ga", "Ga", "Ga", "Ga", "Ga", "Ga", "N", "N", "N", "N", "N", "N", "N", "Al", "Al", "Al", "Al", "Al", "Al", "Al", "N", "N", "N", "N", "N", "N", "N", "Ga", "Ga", "Ga", "Ga", "Ga", "Ga", "Ga", "N", "N", "N", "N", "N", "Ga", "Ga", "Ga", "Sc", "Sc", "Sc", "Sc", "N", "N", "Sc", "Sc", "Sc", "Sc", "Ga", "Ga", "Ga", "Ga", "Ga", "Ga", "Ga", "Ga", "Sc", "Sc", "Sc", "Sc", "Sc", "Sc", "Sc", "Sc", "Ga", "Ga", "Ga", "Ga"], "cartesian_positions_angstrom": [[-6.801, 3.608, -14.92], [-3.583, 6.328, -14.688], [-1.229, 3.593, -14.691], [-4.766, -1.901, -14.681], [-4.33, 0.785, -14.733], [-4.078, 3.504, -14.393], [-1.623, 0.877, -14.365], [-7.037, 0.922, -14.357], [-5.64, 2.283, -13.652], [-6.331, 3.384, -12.019], [-2.922, -1.796, -11.943], [-6.432, -1.707, -11.951], [-4.717, -2.71, -10.766], [-3.109, -0.184, -10.662], [-1.426, 2.819, -10.646], [-4.883, 2.81, -10.609], [-6.312, -0.078, -10.582], [-7.797, 2.74, -10.574], [-3.212, 5.484, -10.533], [-3.152, 1.814, -10.145], [-1.656, 4.592, -9.828], [-6.298, 1.713, -9.833], [-4.708, -0.889, -9.826], [-1.478, -0.864, -9.822], [-6.293, -3.647, -9.817], [-4.727, 4.526, -9.788], [-3.145, 1.815, -7.968], [-4.714, -0.918, -7.912], [-1.593, 4.546, -7.9], [-6.278, -3.625, -7.905], [-6.289, 1.789, -7.901], [-1.552, -0.892, -7.895], [-4.733, 4.547, -7.883], [-4.703, 2.701, -7.323], [-1.599, 2.718, -7.325], [-3.135, 0.026, -7.324], [-6.299, -0.015, -7.297], [-3.152, 5.463, -7.292], [-7.845, 2.722, -7.293], [-4.72, -2.72, -7.282], [-4.721, -2.721, -5.422], [-6.292, -0.005, -5.432], [-3.147, 0.002, -5.446], [-4.718, 2.723, -5.444], [0.004, 0.004, -5.429], [-1.575, 2.723, -5.447], [-3.149, 5.451, -5.428], [-6.296, -3.628, -4.746], [-1.575, 4.536, -4.749], [-4.714, -0.903, -4.746], [-6.287, 1.816, -4.749], [-1.575, -0.903, -4.749], [-3.146, 1.817, -4.754], [-4.72, 4.536, -4.748], [-6.291, -3.632, -2.798], [-1.573, 4.54, -2.798], [-4.718, -0.908, -2.798], [-6.291, 1.816, -2.798], [-1.573, -0.908, -2.798], [-3.145, 1.816, -2.798], [-4.718, 4.54, -2.798], [-4.718, -2.724, -2.226], [-6.291, 0.0, -2.226], [-3.145, 0.0, -2.226], [-4.718, 2.724, -2.226], [0.0, 0.0, -2.226], [-1.573, 2.724, -2.226], [-3.145, 5.448, -2.226], [-4.718, -2.724, -0.334], [-6.291, 0.0, -0.334], [-3.145, 0.0, -0.334], [-4.718, 2.724, -0.334], [0.0, 0.0, -0.334], [-1.573, 2.724, -0.334], [-3.145, 5.448, -0.334], [-6.291, -3.632, 0.334], [-1.573, 4.54, 0.334], [-4.718, -0.908, 0.334], [-6.291, 1.816, 0.334], [-1.573, -0.908, 0.334], [-3.145, 1.816, 0.334], [-4.718, 4.54, 0.334], [-6.291, -3.632, 2.3], [-1.573, 4.54, 2.3], [-4.718, -0.908, 2.3], [-6.291, 1.816, 2.3], [-1.573, -0.908, 2.3], [-3.145, 1.816, 2.3], [-4.718, 4.54, 2.3], [-4.718, -2.724, 2.872], [-6.291, 0.0, 2.872], [-3.145, 0.0, 2.872], [-4.718, 2.724, 2.872], [0.0, 0.0, 2.872], [-1.573, 2.724, 2.872], [-3.145, 5.448, 2.872], [-4.719, -2.722, 4.796], [-6.29, 0.0, 4.783], [-3.148, -0.001, 4.781], [-4.72, 2.727, 4.782], [-0.002, 0.002, 4.769], [-1.574, 2.724, 4.769], [-3.147, 5.447, 4.782], [-6.302, -3.636, 5.414], [-1.573, 4.534, 5.412], [-4.718, -0.9, 5.418], [-6.298, 1.821, 5.411], [-1.569, -0.906, 5.411], [-3.141, 1.818, 5.409], [-4.714, 4.54, 5.416], [-3.136, 1.815, 7.385], [-1.559, -0.906, 7.39], [-6.31, -3.636, 7.395], [-6.301, 1.822, 7.391], [-1.573, 4.532, 7.392], [-4.712, 4.536, 7.454], [-4.715, -0.897, 7.457], [-4.752, -2.741, 7.887], [-4.714, 2.68, 7.92], [-3.111, 5.467, 7.93], [-6.326, 0.02, 7.925], [-3.101, 0.02, 7.932], [-0.003, 0.006, 7.975], [-1.581, 2.724, 7.979], [-4.714, 2.69, 9.843], [-3.113, 5.464, 9.865], [-4.745, -2.737, 9.854], [-0.01, -0.0, 9.872], [-3.111, 0.019, 9.864], [-1.587, 2.721, 9.881], [-6.32, 0.018, 9.857], [-4.713, -0.885, 10.097], [-4.701, 4.529, 10.097], [-6.302, 1.839, 10.546], [-1.566, 4.517, 10.573], [-6.326, -3.646, 10.582], [-1.563, -0.906, 10.601], [-3.148, 1.824, 10.611], [-6.258, 1.851, 12.455], [-1.485, 4.5, 12.5], [-6.3, -3.642, 12.486], [-1.582, -0.948, 12.51], [-3.204, 1.846, 12.521], [-6.377, 0.119, 13.235], [-7.84, 2.72, 13.256], [-1.601, 2.692, 13.296], [-2.935, 0.1, 13.63], [-2.877, 5.524, 13.64], [-4.744, 2.645, 13.675], [-5.036, -2.787, 13.871], [-4.85, -0.696, 13.945], [-4.692, 4.66, 14.045], [-5.209, -0.41, 16.038], [-4.479, 4.928, 16.166], [-7.558, 2.322, 16.14], [-2.008, 2.282, 16.203], [-1.708, 5.058, 16.451], [-4.787, 2.233, 16.625], [-2.446, -0.454, 16.56], [-5.596, -3.133, 16.694], [-6.814, -1.724, 18.325], [-3.609, 0.894, 18.393], [-2.835, 6.37, 18.354], [-5.979, 3.65, 18.406], [-3.249, 3.63, 18.913], [-6.367, 0.95, 18.908], [-4.032, -1.799, 18.973], [-0.862, 0.944, 18.887], [-6.809, -1.849, 21.193], [-3.597, 0.98, 21.268], [-2.826, 6.447, 21.222], [-6.045, 3.637, 21.299], [-3.356, 3.784, 21.721], [-6.289, 0.841, 21.735], [-4.037, -1.768, 21.89], [-0.873, 0.917, 21.711]]}, "structure_relaxed_in_r2scan": {"lattice_angstrom": [[-1.573, 8.172, 0.0], [-6.291, -5.448, 0.0], [-3.077, 1.43, 38.469]], "species": ["Ga", "Ga", "Ga", "Sc", "Ga", "Sc", "Sc", "Sc", "N", "Sc", "Sc", "Sc", "N", "N", "N", "N", "N", "N", "N", "Sc", "Ga", "Ga", "Ga", "Ga", "Ga", "Ga", "N", "N", "N", "N", "N", "N", "N", "Al", "Al", "Al", "Al", "Al", "Al", "Al", "N", "N", "N", "N", "N", "N", "N", "Ga", "Ga", "Ga", "Ga", "Ga", "Ga", "Ga", "N", "N", "N", "N", "N", "N", "N", "Al", "Al", "Al", "Al", "Al", "Al", "Al", "N", "N", "N", "N", "N", "N", "N", "Ga", "Ga", "Ga", "Ga", "Ga", "Ga", "Ga", "N", "N", "N", "N", "N", "N", "N", "Al", "Al", "Al", "Al", "Al", "Al", "Al", "N", "N", "N", "N", "N", "N", "N", "Ga", "Ga", "Ga", "Ga", "Ga", "Ga", "Ga", "N", "N", "N", "N", "N", "N", "N", "Al", "Al", "Al", "Al", "Al", "Al", "Al", "N", "N", "N", "N", "N", "N", "N", "Ga", "Ga", "Ga", "Ga", "Ga", "Ga", "Ga", "N", "N", "N", "N", "N", "Ga", "Ga", "Ga", "Sc", "Sc", "Sc", "Sc", "N", "N", "Sc", "Sc", "Sc", "Sc", "Ga", "Ga", "Ga", "Ga", "Ga", "Ga", "Ga", "Ga", "Sc", "Sc", "Sc", "Sc", "Sc", "Sc", "Sc", "Sc", "Ga", "Ga", "Ga", "Ga"], "cartesian_positions_angstrom": [[-6.849, 3.52, -15.079], [-3.583, 6.208, -14.744], [-1.313, 3.531, -14.761], [-4.812, -2.041, -14.618], [-4.28, 0.484, -13.493], [-4.155, 3.217, -14.473], [-1.634, 0.804, -14.399], [-6.972, 0.855, -14.498], [-5.588, 2.029, -13.483], [-6.345, 3.342, -12.099], [-2.969, -1.772, -11.982], [-6.364, -1.662, -11.973], [-4.718, -2.698, -10.665], [-3.118, -0.193, -10.572], [-1.4, 2.83, -10.634], [-4.894, 2.822, -10.589], [-6.3, -0.068, -10.51], [-7.808, 2.745, -10.548], [-3.208, 5.479, -10.514], [-3.143, 1.823, -10.246], [-1.652, 4.586, -9.836], [-6.3, 1.733, -9.837], [-4.712, -0.896, -9.783], [-1.477, -0.88, -9.822], [-6.284, -3.642, -9.824], [-4.732, 4.537, -9.798], [-3.144, 1.819, -7.968], [-4.716, -0.916, -7.852], [-1.594, 4.544, -7.875], [-6.281, -3.624, -7.876], [-6.289, 1.797, -7.875], [-1.552, -0.895, -7.865], [-4.734, 4.549, -7.856], [-4.697, 2.704, -7.346], [-1.601, 2.715, -7.346], [-3.133, 0.033, -7.342], [-6.303, -0.011, -7.304], [-3.153, 5.46, -7.303], [-7.846, 2.726, -7.302], [-4.721, -2.724, -7.281], [-4.72, -2.723, -5.399], [-6.293, -0.003, -5.412], [-3.143, 0.005, -5.431], [-4.715, 2.721, -5.433], [0.006, 0.004, -5.411], [-1.575, 2.723, -5.434], [-3.148, 5.452, -5.411], [-6.298, -3.628, -4.76], [-1.576, 4.536, -4.764], [-4.712, -0.902, -4.762], [-6.285, 1.817, -4.764], [-1.574, -0.902, -4.764], [-3.145, 1.817, -4.769], [-4.718, 4.533, -4.762], [-6.291, -3.632, -2.798], [-1.573, 4.54, -2.798], [-4.718, -0.908, -2.798], [-6.291, 1.816, -2.798], [-1.573, -0.908, -2.798], [-3.145, 1.816, -2.798], [-4.718, 4.54, -2.798], [-4.718, -2.724, -2.226], [-6.291, 0.0, -2.226], [-3.145, 0.0, -2.226], [-4.718, 2.724, -2.226], [0.0, 0.0, -2.226], [-1.573, 2.724, -2.226], [-3.145, 5.448, -2.226], [-4.718, -2.724, -0.334], [-6.291, 0.0, -0.334], [-3.145, 0.0, -0.334], [-4.718, 2.724, -0.334], [0.0, 0.0, -0.334], [-1.573, 2.724, -0.334], [-3.145, 5.448, -0.334], [-6.291, -3.632, 0.334], [-1.573, 4.54, 0.334], [-4.718, -0.908, 0.334], [-6.291, 1.816, 0.334], [-1.573, -0.908, 0.334], [-3.145, 1.816, 0.334], [-4.718, 4.54, 0.334], [-6.291, -3.632, 2.3], [-1.573, 4.54, 2.3], [-4.718, -0.908, 2.3], [-6.291, 1.816, 2.3], [-1.573, -0.908, 2.3], [-3.145, 1.816, 2.3], [-4.718, 4.54, 2.3], [-4.718, -2.724, 2.872], [-6.291, 0.0, 2.872], [-3.145, 0.0, 2.872], [-4.718, 2.724, 2.872], [0.0, 0.0, 2.872], [-1.573, 2.724, 2.872], [-3.145, 5.448, 2.872], [-4.718, -2.72, 4.78], [-6.29, 0.001, 4.77], [-3.147, 0.0, 4.77], [-4.719, 2.728, 4.772], [-0.002, 0.004, 4.764], [-1.573, 2.726, 4.763], [-3.146, 5.448, 4.77], [-6.299, -3.632, 5.427], [-1.573, 4.538, 5.425], [-4.718, -0.9, 5.431], [-6.297, 1.82, 5.422], [-1.57, -0.906, 5.424], [-3.142, 1.819, 5.422], [-4.716, 4.543, 5.43], [-3.14, 1.818, 7.378], [-1.567, -0.903, 7.383], [-6.305, -3.628, 7.388], [-6.3, 1.822, 7.381], [-1.575, 4.541, 7.384], [-4.716, 4.544, 7.419], [-4.719, -0.896, 7.42], [-4.745, -2.73, 7.925], [-4.717, 2.696, 7.944], [-3.119, 5.467, 7.963], [-6.319, 0.018, 7.956], [-3.116, 0.019, 7.961], [-0.005, 0.008, 7.99], [-1.583, 2.732, 8.0], [-4.722, 2.706, 9.836], [-3.116, 5.46, 9.873], [-4.738, -2.726, 9.866], [-0.013, 0.002, 9.859], [-3.123, 0.019, 9.866], [-1.592, 2.731, 9.873], [-6.314, 0.015, 9.86], [-4.718, -0.877, 10.222], [-4.7, 4.532, 10.202], [-6.308, 1.84, 10.585], [-1.557, 4.517, 10.638], [-6.342, -3.648, 10.607], [-1.56, -0.9, 10.628], [-3.152, 1.834, 10.638], [-6.281, 1.872, 12.448], [-1.499, 4.52, 12.524], [-6.312, -3.617, 12.471], [-1.609, -0.934, 12.502], [-3.223, 1.861, 12.51], [-6.462, 0.196, 13.447], [-7.849, 2.748, 13.298], [-1.625, 2.71, 13.343], [-2.948, 0.12, 13.643], [-2.884, 5.554, 13.668], [-4.78, 2.628, 13.695], [-5.051, -2.784, 13.885], [-4.848, -0.695, 13.93], [-4.702, 4.651, 14.026], [-5.192, -0.426, 16.036], [-4.477, 4.91, 16.169], [-7.55, 2.236, 16.114], [-1.978, 2.234, 16.19], [-1.709, 4.985, 16.496], [-4.758, 2.202, 16.586], [-2.428, -0.499, 16.559], [-5.591, -3.173, 16.67], [-6.778, -1.783, 18.363], [-3.634, 0.862, 18.382], [-2.82, 6.324, 18.328], [-5.971, 3.596, 18.338], [-3.227, 3.569, 18.948], [-6.38, 0.913, 18.985], [-4.001, -1.858, 18.967], [-0.849, 0.893, 18.879], [-6.698, -1.846, 21.228], [-3.633, 0.876, 21.27], [-2.808, 6.288, 21.115], [-5.921, 3.632, 21.121], [-3.25, 3.67, 21.746], [-6.465, 1.051, 22.065], [-3.964, -1.844, 21.887], [-0.792, 0.814, 21.645]]}}, {"contact_face": "(111)", "contact_strains_percent": [4.4, -2.7], "area_angstrom2": 60.0, "formula": "Al28Ga45N63Sc21", "electron_barrier_eV": 1.68, "hole_barrier_eV": 2.5, "interface_energy_J_per_m2": -0.14, "rough_electron_barrier_at_the_opposite_face_eV": 0.77, "k_mesh": [6, 2, 1], "largest_force_eV_per_angstrom": 0.082, "relaxation_settled": true, "thickest_mixed_layer_angstrom": 1.6, "contact_atoms": 38, "contact_atoms_over_3.6_angstrom_from_the_semiconductors": 19, "structure_from_the_learned_potential": {"lattice_angstrom": [[0.0, 5.448, 0.0], [-11.009, -2.724, 0.0], [-4.142, -0.642, 34.138]], "species": ["Sc", "Sc", "Ga", "Ga", "N", "Ga", "Sc", "Sc", "Sc", "Sc", "N", "N", "N", "N", "N", "N", "N", "Ga", "Ga", "Ga", "Ga", "Ga", "Ga", "Ga", "N", "N", "N", "N", "N", "N", "N", "Al", "Al", "Al", "Al", "Al", "Al", "Al", "N", "N", "N", "N", "N", "N", "N", "Ga", "Ga", "Ga", "Ga", "Ga", "Ga", "Ga", "N", "N", "N", "N", "N", "N", "N", "Al", "Al", "Al", "Al", "Al", "Al", "Al", "N", "N", "N", "N", "N", "N", "N", "Ga", "Ga", "Ga", "Ga", "Ga", "Ga", "Ga", "N", "N", "N", "N", "N", "N", "N", "Al", "Al", "Al", "Al", "Al", "Al", "Al", "N", "N", "N", "N", "N", "N", "N", "Ga", "Ga", "Ga", "Ga", "Ga", "Ga", "Ga", "Al", "Al", "Al", "N", "N", "N", "N", "N", "N", "N", "Al", "Al", "Al", "Al", "Sc", "N", "N", "N", "Sc", "N", "Sc", "N", "N", "Sc", "Sc", "Ga", "Ga", "Ga", "Ga", "Ga", "Sc", "Ga", "Sc", "Sc", "Sc", "Ga", "Ga", "Ga", "Ga", "Sc", "Sc", "Sc", "Sc", "Ga", "Ga", "Ga", "Ga", "Sc", "Sc"], "cartesian_positions_angstrom": [[-2.587, 3.477, -14.585], [-8.038, 2.108, -14.713], [-8.81, -0.546, -14.559], [-3.275, 0.716, -14.146], [-6.257, 2.922, -13.583], [-10.053, -2.269, -13.159], [-5.24, 1.535, -12.303], [-10.455, 0.59, -12.355], [-7.405, -1.426, -12.221], [-1.637, 0.811, -11.888], [-6.304, 0.056, -10.76], [-1.512, 2.593, -10.656], [-4.748, 2.671, -10.585], [-0.076, 5.364, -10.575], [-3.09, -0.008, -10.562], [-9.412, 0.04, -10.576], [-7.836, 2.871, -10.481], [-4.71, -0.914, -10.012], [-9.411, 1.898, -9.893], [-1.594, 4.382, -9.827], [-3.183, 1.809, -9.827], [-10.939, -0.965, -9.818], [-6.348, 1.854, -9.795], [-7.864, -0.773, -9.721], [-4.733, -0.905, -7.995], [-9.433, 1.829, -7.927], [-1.577, 4.496, -7.901], [-3.145, 1.816, -7.909], [-10.993, -0.921, -7.898], [-6.298, 1.814, -7.888], [-7.855, -0.87, -7.84], [-3.158, -0.02, -7.345], [-4.717, 2.745, -7.329], [-0.004, 5.429, -7.314], [-7.872, 2.73, -7.294], [-1.571, 2.699, -7.291], [-6.258, 0.005, -7.288], [-9.444, 0.027, -7.284], [-9.442, 0.007, -5.422], [-6.279, 0.004, -5.424], [-7.867, 2.728, -5.428], [-3.15, -0.005, -5.46], [-4.718, 2.732, -5.452], [-0.005, -0.004, -5.44], [-1.574, 2.714, -5.428], [-11.011, -0.913, -4.745], [-7.861, -0.9, -4.749], [-9.441, 1.822, -4.743], [-4.711, -0.909, -4.747], [-6.287, 1.824, -4.751], [-1.579, 4.538, -4.755], [-3.152, 1.809, -4.757], [-11.009, -0.908, -2.798], [-7.864, -0.908, -2.798], [-9.436, 1.816, -2.798], [-4.718, -0.908, -2.798], [-6.291, 1.816, -2.798], [-1.573, 4.54, -2.798], [-3.145, 1.816, -2.798], [-9.436, 0.0, -2.226], [-6.291, 0.0, -2.226], [-7.864, 2.724, -2.226], [-3.145, 0.0, -2.226], [-4.718, 2.724, -2.226], [0.0, 0.0, -2.226], [-1.573, 2.724, -2.226], [-9.436, 0.0, -0.334], [-6.291, 0.0, -0.334], [-7.864, 2.724, -0.334], [-3.145, 0.0, -0.334], [-4.718, 2.724, -0.334], [0.0, 0.0, -0.334], [-1.573, 2.724, -0.334], [-11.009, -0.908, 0.334], [-7.864, -0.908, 0.334], [-9.436, 1.816, 0.334], [-4.718, -0.908, 0.334], [-6.291, 1.816, 0.334], [-1.573, 4.54, 0.334], [-3.145, 1.816, 0.334], [-11.009, -0.908, 2.3], [-7.864, -0.908, 2.3], [-9.436, 1.816, 2.3], [-4.718, -0.908, 2.3], [-6.291, 1.816, 2.3], [-1.573, 4.54, 2.3], [-3.145, 1.816, 2.3], [-9.436, 0.0, 2.872], [-6.291, 0.0, 2.872], [-7.864, 2.724, 2.872], [-3.145, 0.0, 2.872], [-4.718, 2.724, 2.872], [0.0, 0.0, 2.872], [-1.573, 2.724, 2.872], [-9.468, -0.0, 4.777], [-6.288, -0.008, 4.92], [-7.888, 2.719, 4.757], [-3.11, 0.015, 4.764], [-4.69, 2.714, 4.746], [-0.01, 0.005, 4.772], [-1.588, 2.732, 4.789], [-11.047, -0.916, 5.447], [-7.947, -0.94, 5.378], [-9.469, 1.816, 5.423], [-4.607, -0.948, 5.373], [-6.282, 1.909, 5.358], [-1.56, 4.541, 5.468], [-3.135, 1.806, 5.472], [-6.253, 0.003, 7.231], [-9.469, 0.018, 7.94], [-1.608, 2.725, 8.012], [-9.442, 1.821, 7.368], [-6.27, 1.834, 7.339], [-4.686, -0.923, 7.359], [-1.588, 4.55, 7.441], [-0.02, 1.807, 7.42], [-7.839, -0.931, 7.45], [-3.189, 1.814, 7.441], [-0.002, 5.436, 8.037], [-4.745, 2.754, 8.038], [-7.853, 2.637, 7.959], [-3.17, 0.002, 8.059], [-10.954, -0.862, 10.626], [-10.954, 2.677, 9.916], [-7.737, 2.643, 9.818], [-4.884, 2.907, 9.912], [-7.547, -0.814, 10.105], [-3.27, -0.0, 9.939], [-3.298, 1.859, 10.777], [-1.657, 2.712, 9.866], [-9.319, 0.039, 9.773], [-1.611, 4.539, 10.748], [-9.311, 1.82, 10.824], [-6.256, 1.871, 10.86], [-4.686, -0.877, 10.993], [-8.697, -1.033, 12.569], [-1.721, 2.507, 12.958], [-5.765, 2.895, 13.268], [-6.18, 0.156, 13.259], [-10.52, 0.79, 13.316], [-3.284, 4.323, 14.06], [-8.316, 2.291, 14.467], [-0.094, 0.65, 13.842], [-8.752, -0.37, 14.865], [-3.733, 1.565, 14.142], [-10.297, -1.613, 16.386], [-4.787, 0.162, 16.045], [-5.4, 2.888, 16.242], [-10.797, 1.139, 16.344], [-2.112, 1.484, 16.696], [-7.486, 0.045, 17.167], [-8.19, 2.764, 17.24], [-2.7, 4.219, 16.875], [-9.4, 1.266, 18.95], [-3.924, 3.021, 18.827], [-4.721, 0.316, 18.843], [-10.062, -1.46, 19.16]]}, "structure_relaxed_in_r2scan": {"lattice_angstrom": [[0.0, 5.448, 0.0], [-11.009, -2.724, 0.0], [-4.39, -0.766, 34.147]], "species": ["Sc", "Sc", "Ga", "Ga", "N", "Ga", "Sc", "Sc", "Sc", "Sc", "N", "N", "N", "N", "N", "N", "N", "Ga", "Ga", "Ga", "Ga", "Ga", "Ga", "Ga", "N", "N", "N", "N", "N", "N", "N", "Al", "Al", "Al", "Al", "Al", "Al", "Al", "N", "N", "N", "N", "N", "N", "N", "Ga", "Ga", "Ga", "Ga", "Ga", "Ga", "Ga", "N", "N", "N", "N", "N", "N", "N", "Al", "Al", "Al", "Al", "Al", "Al", "Al", "N", "N", "N", "N", "N", "N", "N", "Ga", "Ga", "Ga", "Ga", "Ga", "Ga", "Ga", "N", "N", "N", "N", "N", "N", "N", "Al", "Al", "Al", "Al", "Al", "Al", "Al", "N", "N", "N", "N", "N", "N", "N", "Ga", "Ga", "Ga", "Ga", "Ga", "Ga", "Ga", "Al", "Al", "Al", "N", "N", "N", "N", "N", "N", "N", "Al", "Al", "Al", "Al", "Sc", "N", "N", "N", "Sc", "N", "Sc", "N", "N", "Sc", "Sc", "Ga", "Ga", "Ga", "Ga", "Ga", "Sc", "Ga", "Sc", "Sc", "Sc", "Ga", "Ga", "Ga", "Ga", "Sc", "Sc", "Sc", "Sc", "Ga", "Ga", "Ga", "Ga", "Sc", "Sc"], "cartesian_positions_angstrom": [[-2.521, 3.505, -14.653], [-8.033, 2.092, -14.748], [-8.788, -0.564, -14.543], [-3.26, 0.734, -14.131], [-6.251, 2.9, -13.557], [-10.046, -2.331, -13.171], [-5.241, 1.529, -12.324], [-10.441, 0.547, -12.39], [-7.441, -1.484, -12.245], [-1.643, 0.824, -11.918], [-6.305, 0.046, -10.702], [-1.511, 2.608, -10.634], [-4.746, 2.667, -10.563], [-0.084, 5.385, -10.526], [-3.088, -0.0, -10.529], [-9.422, 0.03, -10.553], [-7.833, 2.86, -10.437], [-4.715, -0.916, -10.024], [-9.415, 1.889, -9.921], [-1.592, 4.397, -9.829], [-3.174, 1.817, -9.831], [-10.948, -0.956, -9.817], [-6.341, 1.841, -9.798], [-7.858, -0.78, -9.732], [-4.728, -0.906, -7.969], [-9.435, 1.83, -7.915], [-1.579, 4.497, -7.88], [-3.143, 1.819, -7.889], [-10.996, -0.918, -7.876], [-6.293, 1.811, -7.867], [-7.858, -0.87, -7.829], [-3.158, -0.018, -7.351], [-4.718, 2.745, -7.333], [-0.003, 5.429, -7.323], [-7.872, 2.73, -7.312], [-1.571, 2.7, -7.291], [-6.26, 0.002, -7.295], [-9.443, 0.03, -7.293], [-9.44, 0.006, -5.412], [-6.279, 0.002, -5.412], [-7.866, 2.728, -5.423], [-3.148, -0.004, -5.447], [-4.717, 2.73, -5.438], [-0.003, -0.004, -5.43], [-1.572, 2.715, -5.412], [-11.008, -0.914, -4.752], [-7.86, -0.903, -4.756], [-9.439, 1.822, -4.751], [-4.71, -0.909, -4.752], [-6.288, 1.822, -4.758], [-1.577, 4.538, -4.761], [-3.151, 1.808, -4.761], [-11.009, -0.908, -2.798], [-7.864, -0.908, -2.798], [-9.436, 1.816, -2.798], [-4.718, -0.908, -2.798], [-6.291, 1.816, -2.798], [-1.573, 4.54, -2.798], [-3.145, 1.816, -2.798], [-9.436, 0.0, -2.226], [-6.291, 0.0, -2.226], [-7.864, 2.724, -2.226], [-3.145, 0.0, -2.226], [-4.718, 2.724, -2.226], [0.0, 0.0, -2.226], [-1.573, 2.724, -2.226], [-9.436, 0.0, -0.334], [-6.291, 0.0, -0.334], [-7.864, 2.724, -0.334], [-3.145, 0.0, -0.334], [-4.718, 2.724, -0.334], [0.0, 0.0, -0.334], [-1.573, 2.724, -0.334], [-11.009, -0.908, 0.334], [-7.864, -0.908, 0.334], [-9.436, 1.816, 0.334], [-4.718, -0.908, 0.334], [-6.291, 1.816, 0.334], [-1.573, 4.54, 0.334], [-3.145, 1.816, 0.334], [-11.009, -0.908, 2.3], [-7.864, -0.908, 2.3], [-9.436, 1.816, 2.3], [-4.718, -0.908, 2.3], [-6.291, 1.816, 2.3], [-1.573, 4.54, 2.3], [-3.145, 1.816, 2.3], [-9.436, 0.0, 2.872], [-6.291, 0.0, 2.872], [-7.864, 2.724, 2.872], [-3.145, 0.0, 2.872], [-4.718, 2.724, 2.872], [0.0, 0.0, 2.872], [-1.573, 2.724, 2.872], [-9.44, -0.007, 4.77], [-6.29, -0.006, 4.767], [-7.866, 2.725, 4.759], [-3.14, 0.005, 4.761], [-4.71, 2.724, 4.751], [-0.011, 0.001, 4.759], [-1.578, 2.728, 4.771], [-11.024, -0.914, 5.45], [-7.865, -0.912, 5.424], [-9.451, 1.82, 5.421], [-4.7, -0.913, 5.414], [-6.281, 1.823, 5.396], [-1.577, 4.542, 5.46], [-3.147, 1.814, 5.454], [-6.244, 0.023, 7.85], [-9.455, 0.016, 7.944], [-1.607, 2.718, 8.003], [-9.445, 1.824, 7.36], [-6.271, 1.82, 7.343], [-4.7, -0.909, 7.37], [-1.591, 4.544, 7.422], [-0.017, 1.808, 7.41], [-7.845, -0.919, 7.423], [-3.18, 1.818, 7.41], [-0.004, 5.432, 8.019], [-4.738, 2.748, 8.011], [-7.854, 2.666, 7.942], [-3.165, 0.008, 8.028], [-10.983, -0.886, 10.632], [-10.992, 2.666, 9.894], [-7.761, 2.617, 9.792], [-4.863, 2.82, 9.887], [-7.648, -0.883, 10.295], [-3.288, -0.008, 9.904], [-3.307, 1.831, 10.803], [-1.684, 2.696, 9.856], [-9.365, 0.021, 9.776], [-1.649, 4.524, 10.725], [-9.344, 1.814, 10.786], [-6.276, 1.691, 10.671], [-4.791, -0.873, 10.812], [-8.896, -1.218, 12.628], [-1.751, 2.614, 12.96], [-5.922, 2.703, 13.296], [-6.335, 0.003, 13.329], [-10.513, 0.764, 13.283], [-3.533, 4.179, 14.063], [-8.473, 2.257, 14.564], [-0.384, 0.549, 13.853], [-8.921, -0.443, 14.891], [-3.779, 1.426, 14.107], [-10.498, -1.662, 16.392], [-4.985, 0.071, 16.039], [-5.574, 2.786, 16.291], [-11.01, 1.087, 16.328], [-2.334, 1.372, 16.699], [-7.65, -0.102, 17.182], [-8.468, 2.617, 17.295], [-2.912, 4.098, 16.886], [-9.691, 1.079, 18.952], [-4.128, 2.896, 18.851], [-4.96, 0.194, 18.83], [-10.311, -1.644, 19.189]]}}, {"contact_face": "(111)", "contact_strains_percent": [2.5, -0.9], "area_angstrom2": 60.0, "formula": "Al28Ga47N63Sc22", "electron_barrier_eV": 0.41, "hole_barrier_eV": 3.77, "interface_energy_J_per_m2": 0.06, "rough_electron_barrier_at_the_opposite_face_eV": 1.39, "k_mesh": [6, 2, 1], "largest_force_eV_per_angstrom": 0.11, "relaxation_settled": true, "thickest_mixed_layer_angstrom": 1.1, "contact_atoms": 40, "contact_atoms_over_3.6_angstrom_from_the_semiconductors": 16, "structure_from_the_learned_potential": {"lattice_angstrom": [[0.0, 5.448, 0.0], [-11.009, -2.724, 0.0], [3.947, 3.905, 35.086]], "species": ["Ga", "Sc", "Sc", "Ga", "Ga", "Ga", "N", "Ga", "Sc", "Sc", "Sc", "Sc", "N", "N", "N", "N", "N", "N", "N", "Ga", "Ga", "Ga", "Ga", "Ga", "Ga", "Ga", "N", "N", "N", "N", "N", "N", "N", "Al", "Al", "Al", "Al", "Al", "Al", "Al", "N", "N", "N", "N", "N", "N", "N", "Ga", "Ga", "Ga", "Ga", "Ga", "Ga", "Ga", "N", "N", "N", "N", "N", "N", "N", "Al", "Al", "Al", "Al", "Al", "Al", "Al", "N", "N", "N", "N", "N", "N", "N", "Ga", "Ga", "Ga", "Ga", "Ga", "Ga", "Ga", "N", "N", "N", "N", "N", "N", "N", "Al", "Al", "Al", "Al", "Al", "Al", "Al", "N", "N", "N", "N", "N", "N", "N", "Ga", "Ga", "Ga", "Ga", "Ga", "Ga", "Ga", "Al", "Al", "N", "N", "N", "N", "N", "N", "Al", "Al", "N", "Al", "Al", "Al", "N", "N", "Sc", "Sc", "Sc", "N", "N", "N", "Ga", "Sc", "Sc", "N", "Sc", "Ga", "Ga", "Ga", "Sc", "Ga", "Ga", "Sc", "Sc", "Sc", "Ga", "Ga", "Ga", "Ga", "Sc", "Sc", "Sc", "Sc", "Ga", "Ga", "Ga", "Ga", "Sc", "Sc"], "cartesian_positions_angstrom": [[-0.025, 2.232, -14.6], [-8.171, -0.529, -14.984], [-2.552, 3.68, -14.731], [-5.476, 3.482, -14.664], [-4.039, 1.563, -13.366], [-9.657, -1.796, -13.058], [-1.682, 4.43, -13.04], [-6.136, -0.16, -12.788], [-7.367, 2.399, -12.695], [-1.552, 0.836, -12.258], [-10.921, 0.985, -12.106], [-3.231, 3.699, -11.812], [-1.591, 2.676, -10.64], [-6.268, 0.044, -10.672], [-7.822, 2.728, -10.632], [-0.064, 5.397, -10.582], [-9.533, 0.051, -10.611], [-3.091, -0.054, -10.498], [-4.661, 2.788, -10.489], [-7.899, -0.859, -10.035], [-6.241, 1.853, -9.9], [-10.983, -0.954, -9.836], [-9.376, 1.851, -9.874], [-3.18, 1.744, -9.786], [-4.798, -0.852, -9.78], [-1.541, 4.498, -9.698], [-7.868, -0.88, -8.008], [-6.288, 1.812, -7.942], [-0.006, 1.796, -7.909], [-9.424, 1.835, -7.932], [-3.14, 1.804, -7.866], [-4.727, -0.881, -7.865], [-1.565, 4.51, -7.82], [-9.427, 0.005, -7.347], [-7.85, 2.76, -7.357], [-6.323, 0.01, -7.315], [-4.733, 2.728, -7.311], [-10.985, 2.716, -7.281], [-1.564, 2.69, -7.261], [-3.148, -0.006, -7.259], [-9.435, 0.009, -5.456], [-6.303, -0.004, -5.434], [-7.859, 2.726, -5.463], [-3.148, 0.005, -5.403], [-4.722, 2.727, -5.438], [0.001, -0.002, -5.418], [-1.566, 2.714, -5.403], [-10.996, -0.908, -4.747], [-7.876, -0.911, -4.759], [-9.429, 1.818, -4.76], [-4.723, -0.908, -4.75], [-6.294, 1.817, -4.76], [-1.571, 4.538, -4.743], [-3.15, 1.823, -4.74], [-11.009, -0.908, -2.798], [-7.864, -0.908, -2.798], [-9.436, 1.816, -2.798], [-4.718, -0.908, -2.798], [-6.291, 1.816, -2.798], [-1.573, 4.54, -2.798], [-3.145, 1.816, -2.798], [-9.436, 0.0, -2.226], [-6.291, 0.0, -2.226], [-7.864, 2.724, -2.226], [-3.145, 0.0, -2.226], [-4.718, 2.724, -2.226], [0.0, 0.0, -2.226], [-1.573, 2.724, -2.226], [-9.436, 0.0, -0.334], [-6.291, 0.0, -0.334], [-7.864, 2.724, -0.334], [-3.145, 0.0, -0.334], [-4.718, 2.724, -0.334], [0.0, 0.0, -0.334], [-1.573, 2.724, -0.334], [-11.009, -0.908, 0.334], [-7.864, -0.908, 0.334], [-9.436, 1.816, 0.334], [-4.718, -0.908, 0.334], [-6.291, 1.816, 0.334], [-1.573, 4.54, 0.334], [-3.145, 1.816, 0.334], [-11.009, -0.908, 2.3], [-7.864, -0.908, 2.3], [-9.436, 1.816, 2.3], [-4.718, -0.908, 2.3], [-6.291, 1.816, 2.3], [-1.573, 4.54, 2.3], [-3.145, 1.816, 2.3], [-9.436, 0.0, 2.872], [-6.291, 0.0, 2.872], [-7.864, 2.724, 2.872], [-3.145, 0.0, 2.872], [-4.718, 2.724, 2.872], [0.0, 0.0, 2.872], [-1.573, 2.724, 2.872], [-9.431, -0.004, 4.764], [-6.277, 0.029, 4.793], [-7.849, 2.731, 4.77], [-3.153, -0.013, 4.757], [-4.719, 2.753, 4.77], [0.0, -0.005, 4.777], [-1.574, 2.725, 4.898], [-10.95, -0.933, 5.408], [-7.836, -0.909, 5.414], [-9.416, 1.816, 5.386], [-4.721, -0.899, 5.457], [-6.274, 1.843, 5.458], [-1.596, 4.601, 5.406], [-3.223, 1.781, 5.392], [-9.37, 0.035, 8.01], [-1.597, 2.723, 7.409], [0.01, 1.797, 7.552], [-6.246, 1.817, 7.474], [-4.698, -0.905, 7.418], [-9.428, 1.799, 7.312], [-1.605, 4.559, 7.392], [-7.857, -0.924, 7.397], [-7.877, 2.7, 7.955], [0.007, -0.102, 7.956], [-3.154, 1.791, 7.392], [-6.266, -0.022, 7.992], [-3.177, 0.02, 8.081], [-4.664, 2.758, 8.051], [-8.014, 2.661, 9.805], [-11.031, -2.951, 9.788], [-9.49, 1.838, 11.008], [-7.942, -0.909, 10.51], [-1.627, 4.556, 10.766], [-6.274, -0.075, 9.86], [-3.197, 0.116, 9.955], [-4.592, 2.796, 9.91], [-3.388, 1.739, 11.075], [-6.302, 1.83, 10.499], [-4.714, -0.883, 10.892], [-1.643, 2.571, 11.233], [-0.077, 1.745, 10.284], [-7.34, 2.167, 12.933], [-0.36, 5.453, 13.101], [-9.538, 4.509, 12.639], [-1.479, 2.946, 13.369], [-4.022, 4.606, 13.836], [-9.656, 1.039, 14.245], [-6.945, -0.545, 14.186], [0.965, 0.907, 15.271], [-4.69, 1.912, 14.462], [-7.582, 2.252, 15.338], [-2.104, 0.603, 14.868], [-6.495, 0.591, 16.862], [-0.968, 4.61, 16.658], [-3.9, -0.662, 16.724], [-9.345, 0.795, 17.197], [-7.293, 3.466, 17.736], [-1.785, 1.98, 17.438], [-4.626, 2.144, 17.525], [0.762, 0.845, 17.894], [-3.644, 0.612, 19.392], [-9.229, 2.102, 19.669], [-1.194, 4.615, 19.442], [-6.586, 0.716, 19.73]]}, "structure_relaxed_in_r2scan": {"lattice_angstrom": [[0.0, 5.448, 0.0], [-11.009, -2.724, 0.0], [3.951, 3.949, 35.075]], "species": ["Ga", "Sc", "Sc", "Ga", "Ga", "Ga", "N", "Ga", "Sc", "Sc", "Sc", "Sc", "N", "N", "N", "N", "N", "N", "N", "Ga", "Ga", "Ga", "Ga", "Ga", "Ga", "Ga", "N", "N", "N", "N", "N", "N", "N", "Al", "Al", "Al", "Al", "Al", "Al", "Al", "N", "N", "N", "N", "N", "N", "N", "Ga", "Ga", "Ga", "Ga", "Ga", "Ga", "Ga", "N", "N", "N", "N", "N", "N", "N", "Al", "Al", "Al", "Al", "Al", "Al", "Al", "N", "N", "N", "N", "N", "N", "N", "Ga", "Ga", "Ga", "Ga", "Ga", "Ga", "Ga", "N", "N", "N", "N", "N", "N", "N", "Al", "Al", "Al", "Al", "Al", "Al", "Al", "N", "N", "N", "N", "N", "N", "N", "Ga", "Ga", "Ga", "Ga", "Ga", "Ga", "Ga", "Al", "Al", "N", "N", "N", "N", "N", "N", "Al", "Al", "N", "Al", "Al", "Al", "N", "N", "Sc", "Sc", "Sc", "N", "N", "N", "Ga", "Sc", "Sc", "N", "Sc", "Ga", "Ga", "Ga", "Sc", "Ga", "Ga", "Sc", "Sc", "Sc", "Ga", "Ga", "Ga", "Ga", "Sc", "Sc", "Sc", "Sc", "Ga", "Ga", "Ga", "Ga", "Sc", "Sc"], "cartesian_positions_angstrom": [[0.049, 2.286, -14.624], [-8.103, -0.523, -15.016], [-2.442, 3.696, -14.74], [-5.398, 3.505, -14.64], [-4.006, 1.561, -13.401], [-9.684, -1.865, -13.155], [-1.733, 4.409, -12.968], [-6.128, -0.114, -12.858], [-7.374, 2.409, -12.722], [-1.588, 0.864, -12.296], [-10.933, 1.034, -12.151], [-3.378, 3.764, -11.891], [-1.582, 2.672, -10.6], [-6.269, 0.032, -10.634], [-7.823, 2.733, -10.619], [-0.071, 5.401, -10.546], [-9.538, 0.065, -10.566], [-3.106, -0.058, -10.457], [-4.658, 2.794, -10.425], [-7.902, -0.854, -10.074], [-6.247, 1.844, -9.917], [-10.991, -0.95, -9.844], [-9.383, 1.864, -9.882], [-3.164, 1.756, -9.809], [-4.805, -0.848, -9.758], [-1.56, 4.479, -9.732], [-7.866, -0.892, -7.982], [-6.289, 1.82, -7.92], [-0.006, 1.8, -7.884], [-9.431, 1.836, -7.911], [-3.135, 1.801, -7.852], [-4.732, -0.886, -7.831], [-1.568, 4.508, -7.812], [-9.42, 0.004, -7.368], [-7.853, 2.754, -7.368], [-6.329, 0.016, -7.329], [-4.727, 2.72, -7.324], [-10.992, 2.716, -7.3], [-1.567, 2.693, -7.275], [-3.149, -0.007, -7.276], [-9.435, 0.003, -5.45], [-6.304, 0.006, -5.426], [-7.862, 2.735, -5.449], [-3.145, -0.005, -5.394], [-4.72, 2.722, -5.422], [0.006, -0.003, -5.41], [-1.569, 2.713, -5.393], [-10.995, -0.909, -4.761], [-7.87, -0.906, -4.77], [-9.423, 1.814, -4.774], [-4.732, -0.909, -4.766], [-6.298, 1.821, -4.77], [-1.568, 4.536, -4.755], [-3.152, 1.815, -4.753], [-11.009, -0.908, -2.798], [-7.864, -0.908, -2.798], [-9.436, 1.816, -2.798], [-4.718, -0.908, -2.798], [-6.291, 1.816, -2.798], [-1.573, 4.54, -2.798], [-3.145, 1.816, -2.798], [-9.436, 0.0, -2.226], [-6.291, 0.0, -2.226], [-7.864, 2.724, -2.226], [-3.145, 0.0, -2.226], [-4.718, 2.724, -2.226], [0.0, 0.0, -2.226], [-1.573, 2.724, -2.226], [-9.436, 0.0, -0.334], [-6.291, 0.0, -0.334], [-7.864, 2.724, -0.334], [-3.145, 0.0, -0.334], [-4.718, 2.724, -0.334], [0.0, 0.0, -0.334], [-1.573, 2.724, -0.334], [-11.009, -0.908, 0.334], [-7.864, -0.908, 0.334], [-9.436, 1.816, 0.334], [-4.718, -0.908, 0.334], [-6.291, 1.816, 0.334], [-1.573, 4.54, 0.334], [-3.145, 1.816, 0.334], [-11.009, -0.908, 2.3], [-7.864, -0.908, 2.3], [-9.436, 1.816, 2.3], [-4.718, -0.908, 2.3], [-6.291, 1.816, 2.3], [-1.573, 4.54, 2.3], [-3.145, 1.816, 2.3], [-9.436, 0.0, 2.872], [-6.291, 0.0, 2.872], [-7.864, 2.724, 2.872], [-3.145, 0.0, 2.872], [-4.718, 2.724, 2.872], [0.0, 0.0, 2.872], [-1.573, 2.724, 2.872], [-9.432, -0.018, 4.763], [-6.292, 0.001, 4.771], [-7.86, 2.721, 4.768], [-3.164, -0.004, 4.751], [-4.734, 2.729, 4.761], [-0.004, -0.003, 4.766], [-1.576, 2.72, 4.818], [-10.978, -0.924, 5.413], [-7.852, -0.914, 5.45], [-9.426, 1.799, 5.408], [-4.73, -0.913, 5.456], [-6.292, 1.81, 5.459], [-1.596, 4.578, 5.4], [-3.2, 1.796, 5.401], [-9.413, 0.025, 8.05], [-1.612, 2.724, 7.563], [-0.021, 1.796, 7.466], [-6.27, 1.815, 7.419], [-4.701, -0.903, 7.394], [-9.446, 1.791, 7.328], [-1.614, 4.548, 7.383], [-7.861, -0.916, 7.413], [-7.885, 2.689, 7.956], [0.009, -0.084, 7.967], [-3.169, 1.806, 7.374], [-6.265, -0.014, 8.009], [-3.182, 0.028, 8.078], [-4.698, 2.752, 8.046], [-7.979, 2.61, 9.79], [-11.013, -2.936, 9.787], [-9.46, 1.759, 10.956], [-7.915, -0.972, 10.514], [-1.63, 4.658, 10.827], [-6.259, -0.056, 9.868], [-3.187, 0.126, 9.926], [-4.606, 2.8, 9.888], [-3.429, 1.76, 11.115], [-6.252, 1.824, 10.616], [-4.687, -0.881, 10.908], [-1.676, 2.631, 11.183], [-0.023, 1.76, 10.415], [-7.388, 2.62, 12.923], [-0.248, 5.516, 13.07], [-9.502, 4.671, 12.683], [-1.494, 2.925, 13.316], [-3.94, 4.61, 13.837], [-9.756, 1.081, 14.435], [-6.895, -0.35, 14.157], [1.115, 1.053, 15.219], [-4.627, 1.946, 14.387], [-7.518, 2.344, 15.309], [-2.034, 0.641, 14.841], [-6.356, 0.687, 16.732], [-0.809, 4.642, 16.566], [-3.809, -0.628, 16.734], [-9.186, 0.842, 17.228], [-7.152, 3.571, 17.698], [-1.671, 2.045, 17.41], [-4.502, 2.222, 17.49], [0.873, 0.881, 17.867], [-3.53, 0.674, 19.357], [-9.112, 2.165, 19.66], [-1.094, 4.67, 19.36], [-6.399, 0.781, 19.546]]}}], "notes_on_the_results": {"notes": ["in 2 of its 4 cells the two crystals have mixed, so the interface isn't abrupt: the barrier there is that of the mixed layer found, and not of the contact's own crystal and face, and the interface energy includes the heat of that reaction, as far as this thin cell and short search let it go", "the search could add or remove atoms at the chemical potentials given, as if from a reservoir, and the interface energy includes what that gained; had the two crystals been their only source, with pure elements left over or the alloy's proportions shifted, the same cells would give 0.81 J/m², or less if those elements reacted in turn"]}, "run_times": ["structure search with the learned potential PET-MAD, 5 runs (110 to 176 atoms): 490 to 737 s each on 16 vCPUs (AMD EPYC, Intel Xeon).", "r²SCAN relaxation in our DFT code, 4 runs (157 to 176 atoms): 258 to 945 s each on 16 vCPUs (AMD EPYC, Intel Xeon).", "r²SCAN single point in our DFT code (173 atoms): 653 s on 16 vCPUs (Intel Xeon).", "r²SCAN single point in our DFT code, 3 runs (157 to 176 atoms): 112 to 187 s each on 16 vCPUs (AMD EPYC, Intel Xeon)."]}